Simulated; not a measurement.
{"formula": "Ni2Mn3Cr(PO4)6", "space_group": "P1", "property": "band gap", "method": {"name": "HSE06, without phonons or spin–orbit coupling", "program": "dft", "known_error": "In our tests on 44 magnetic insulators of 3d metals, HSE06 missed the measured gap, mostly an edge of absorption, by 0.7 eV on average, and was usually too wide."}, "notes": ["The least direct gap is taken within one spin.", "HSE06's band edges were sought on its k-mesh, at points where the ground state's bands lie at or near their edges, and where its own levels pointed to a narrower gap. So a place that symmetry doesn't fix is usually taken from those bands, and is only rough.", "Coordinates of k are in the reciprocal axes of the conventional cell.", "The remaining notes are on the crystal's structure and ground state.", "r²SCAN+U can choose the wrong magnetic order, or give one to a crystal that really has none.", "With a U, an order of the d orbitals can distort a crystal far more than it really does."], "caution": "The crystal's structure or ground state is in some doubt; see the notes after the results.", "values": {"band_gap_eV": 2.06, "gap_type": "indirect", "valence_top_at": "zone-boundary point k = (0.5, 0.5, 0.5)", "conduction_bottom_at": "Γ", "least_direct_gap_eV": 2.11, "least_direct_gap_at": "near k = (−0.01, 0.31, 0.3)", "sizes_of_the_largest_moments_within_atomic_spheres_μB": {"Mn": 3.28, "Cr": 2.41, "Ni": 1.76}}, "structure": {"cell": {"a": 8.271, "b": 8.301, "c": 8.386, "alpha": 60.45, "beta": 61.02, "gamma": 61.19}, "sites": [["Ni", "1a", 0, 0, 0], ["Ni", "1a", 0.4994, 0.4993, 0.5037], ["Mn", "1a", 0.1351, 0.1425, 0.1471], ["Mn", "1a", 0.6396, 0.6427, 0.6433], ["Mn", "1a", 0.856, 0.8583, 0.8624], ["Cr", "1a", 0.3587, 0.3599, 0.3629], ["P", "1a", 0.0389, 0.751, 0.4663], ["P", "1a", 0.2481, 0.5422, 0.9614], ["P", "1a", 0.4592, 0.0369, 0.7501], ["P", "1a", 0.5413, 0.9569, 0.2513], ["P", "1a", 0.7475, 0.4609, 0.0409], ["P", "1a", 0.9505, 0.2511, 0.5499], ["O", "1a", 0.0472, 0.9178, 0.2666], ["O", "1a", 0.0815, 0.7437, 0.9423], ["O", "1a", 0.1134, 0.3098, 0.5149], ["O", "1a", 0.1919, 0.3776, 0.9928], ["O", "1a", 0.2399, 0.5915, 0.4498], ["O", "1a", 0.2607, 0.0417, 0.9069], ["O", "1a", 0.3066, 0.5115, 0.1202], ["O", "1a", 0.3808, 0.9831, 0.1949], ["O", "1a", 0.4087, 0.5673, 0.7575], ["O", "1a", 0.4494, 0.2399, 0.5902], ["O", "1a", 0.51, 0.119, 0.3062], ["O", "1a", 0.5099, 0.8839, 0.6683], ["O", "1a", 0.5642, 0.7521, 0.4167], ["O", "1a", 0.5887, 0.4483, 0.2407], ["O", "1a", 0.6166, 0.9924, 0.8259], ["O", "1a", 0.6724, 0.5096, 0.8835], ["O", "1a", 0.7443, 0.9362, 0.0869], ["O", "1a", 0.7462, 0.4137, 0.5771], ["O", "1a", 0.8237, 0.6167, 0.9995], ["O", "1a", 0.8817, 0.6779, 0.5049], ["O", "1a", 0.909, 0.2613, 0.0488], ["O", "1a", 0.9348, 0.0833, 0.7523], ["O", "1a", 0.9699, 0.1958, 0.3953], ["O", "1a", 0.997, 0.8183, 0.6256]], "relaxed_in": "r²SCAN+U (U = 2.4 eV on Ni, 1.7 eV on Mn and 1 eV on Cr)", "starting_structure": "a calculated one from the Materials Project"}, "ground_state": {"method": "r²SCAN+U", "program": "dft", "energy_above_hull_meV_per_atom": 30, "band_gap_eV": 0.74, "magnetic_order": "ferrimagnetic"}, "notes_on_the_results": {"notes": ["Both edges belong to the majority spin.", "The remaining notes are on the crystal's structure and ground state.", "The crystal's relaxation began in space group R3 with 36 atoms in the primitive cell, and didn't keep that symmetry."]}, "run_times": {"this_property": ["HSE06 single point with band energies (36 atoms, 3×3×3 k-mesh, bands at 10 k-points, spin-polarised): 5.0 min on 16 vCPUs (Intel Xeon 6975P-C)."]}}